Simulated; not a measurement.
{"title": "Infrared bands before and after a step. Dissociative adsorption, on bare β-Si₃N₄(0001): SiMe₃(NMe₂) dissociates at its bond to NMe₂", "sort": "dissociative adsorption", "process": "Steps of this sort occur in an inhibitor's adsorption for area-selective deposition. These molecules and this surface are one of many combinations that were calculated for comparison, and need not be a working process.", "equation": "SiMe₃(NMe₂) → SiMe₃* + NMe₂*", "notation": "A star marks what is bound to the surface. Me is methyl and NMe₂ is dimethylamido.", "surface": "bare β-Si₃N₄(0001)", "molecules": ["SiMe₃(NMe₂), (dimethylamino)trimethylsilane (DMATMS)"], "series": [{"series": "on several surfaces: SiMe₃(NMe₂) dissociates at its bond to NMe₂", "what_changes": "the surface", "here": "bare β-Si₃N₄(0001)"}, {"series": "on bare β-Si₃N₄(0001): a precursor of Si dissociates at its bond to NMe₂", "what_changes": "the rest of the precursor", "here": "SiMe₃(NMe₂)"}], "method": {"structures": "The slab was cut from the bulk crystal, with five atomic planes. Its lowest layers are held at the bulk's places, and their cut bonds are capped with H. Its top was annealed with the learned potential PET-MAD-S 1.6, and r²SCAN+rVV10 then chose among several forms. The cell has r²SCAN+rVV10's own lattice constants. This is the cleaved face, whose threefold Si and twofold N atoms have states in the gap. The crystal's own narrow channels run straight through the slab, to its held back. A learned potential (or in a few steps a rule) proposed the step's product, and r²SCAN+rVV10 in our DFT code relaxed it and the surface before the step. Lower forms may exist. The periodic cell is 13.16 by 13.16 Å at 120°, with about 10 Å of vacuum along z. For this record each method relaxed all but the 60 held atoms again, in that same cell, by our quasi-Newton optimiser on VASP's forces, to 0.015 eV/Å unless a doubt says otherwise.", "dft": "Plane-wave PAW DFT in VASP 6.6.1, with a cutoff of 520 eV, the Γ point alone, Gaussian smearing of 0.01 eV, a dipole correction, and no spin unless a note says so. A value is r²SCAN+rVV10's unless it names another method.", "vibrations": "Each method's force constants are from central differences of its forces, at ±0.03 Å, or ±0.015 Å for an H on C, N, O, F or another H. Only the atoms whose positions are listed move: the added and the reacting groups, some other groups whose bond to H the step stretches, shortens or turns, and some of the atoms that hold them. The others are held in place, and atoms that a translation of the slab relates share their constants.", "bands": "A band gathers nearby modes with one assignment, and gives their summed intensity and their mean wavenumber, weighted by the intensities of r²SCAN+rVV10's modes. Another method's modes, and those with every moving H replaced by D, are matched by overlap, and left out where that is poor. Modes under 300 cm⁻¹ aren't given, nor the slab's own, nor most that are dark because like groups move out of phase. A band's coupling is the kinetic energy that the held neighbours would have as free masses, as a share of its own. It's stated from 4%, where the band is less sure, and the band is left out from 8%, or from 30% for a ligand's own motion. Some that are given still lie among the slab's own phonons, and would mix with them.", "assignments": "Our code makes the assignments, by each bond's share of the potential energy and the bends' kinetic energies. Shares are rough for bends, and for bonds in a ring or a bridge, so a name with a share under half is unsure too. “On” lists a group's bonded neighbours, and a dash says nothing of a bond's order. Symmetric and antisymmetric compare a bridge's bonds to like atoms, and otherwise the like bonds of the atom that is named first. A skeletal bend changes the directions of the named atom's bonds to heavy atoms. Its share is scaled down above 1100 cm⁻¹, where such motion is mostly recoil. A force constant is the Cartesian one between the bond's two atoms, along the bond, and not a valence one.", "intensities": "An intensity is the usual double-harmonic one, per mole of cells, for only the named directions of the field. The normal one is from the slope of the whole cell's dipole, so it includes the slab's screening, and is that for a field in the vacuum. The in-plane one sums both directions, from PBEsol's Born charges by perturbation theory, with no dipole correction. These are rough on so few k-points, and what their sum misses zero by is taken off the slab's own heavy atoms. ", "anharmonicity": "“With anharmonicity” is an estimate for stretches of H, which takes each bond as a Morse oscillator whose exponent is from DFT's forces at ±0.06 Å, with one exponent for all of a carbon's H. It's rough for hydrogen-bonded groups."}, "known_errors": ["Against 27 measured bands of groups on oxides and nitrides, mostly as powders or films, r²SCAN+rVV10's wavenumbers (with anharmonicity for stretches of H, and otherwise harmonic) are a median 1.5% off, or 27 cm⁻¹, with 11 too high. 25 are within 6%, and the worst is 9% off. Of 24 differences of 20 cm⁻¹ or more between like bands, 19 have the right sign, and their median error is 60%. 2 more measured bands couldn't be matched with a calculated one. 1 hadn't finished, and couldn't turn the verdict. That missed our marks, which were a median of 2.5%, nine in ten within 6%, four signs in five, and differences to 50%.", "Intensities weren't checked on surfaces. In 21 measured bands of 8 small gases, r²SCAN+rVV10's are a median 18% off, and lie between 0.7 and 1.6 times the measured ones, which are themselves unsure by 10 to 20%.", "On 10 structures, letting one more shell of atoms move moved the bands above 1200 cm⁻¹ by a median of under 0.1% (at most 0.9%), and moved or split the lower ones by a median 0.7% (at most 7.4%). The former's intensities of over 10 km/mol changed by a median of under 1% (at most 87%).", "On 10 structures, a cutoff of 800 eV with finer grids (or on a metal a finer k-mesh and semicore shells) moved the bands above 1200 cm⁻¹ by a median 0.4% (at most 0.9%), and moved or split the lower ones by a median 0.2% (at most 2.1%). The former's intensities of over 10 km/mol changed by a median 3% (at most 25%).", "Wavenumbers are unscaled, and are for this one structure at rest, with its periodic images moving in phase. Overtones, Fermi resonances, line widths, temperature, other conformers and sites, and coupling to groups that are held are all left out."], "after_the_step": {"moving_atoms": "Si₄C₅H₁₅N₂", "modes_given": "48 of 78", "bands": [{"assignment": "antisymmetric C–H stretch of CH₃ on Si", "at": "C125 C133", "modes": 2, "harmonic_per_cm": {"r²SCAN+rVV10": 3196, "rev-vdW-DF2": 3104, "PBEsol": 3103}, "range_per_cm": [3183, 3197], "with_anharmonicity_per_cm": 3069, "harmonic_with_D_per_cm": 2362, "normal_intensity_km_per_mol": {"r²SCAN+rVV10": 3.0, "rev-vdW-DF2": 2.8, "PBEsol": 2.0}, "in_plane_intensity_km_per_mol": {"PBEsol": 17}, "bond_Å": {"r²SCAN+rVV10": 1.084, "rev-vdW-DF2": 1.093, "PBEsol": 1.096}, "force_constant_eV_per_Å2": 32.0}, {"assignment": "C–H stretch of CH₃ on two Si", "at": "C129", "modes": 1, "harmonic_per_cm": {"r²SCAN+rVV10": 3140, "rev-vdW-DF2": 3047, "PBEsol": 3081}, "with_anharmonicity_per_cm": 2925, "harmonic_with_D_per_cm": 2319, "normal_intensity_km_per_mol": {"r²SCAN+rVV10": 0.1, "rev-vdW-DF2": 0.0, "PBEsol": 0.9}, "in_plane_intensity_km_per_mol": {"PBEsol": 1.9}, "bond_Å": {"r²SCAN+rVV10": 1.089, "rev-vdW-DF2": 1.099, "PBEsol": 1.098}, "force_constant_eV_per_Å2": 31.5}, {"assignment": "antisymmetric C–H stretch of CH₃ on N", "at": "C137", "modes": 1, "harmonic_per_cm": {"r²SCAN+rVV10": 3136, "rev-vdW-DF2": 3054, "PBEsol": 3072}, "with_anharmonicity_per_cm": 3001, "harmonic_with_D_per_cm": 2319, "normal_intensity_km_per_mol": {"r²SCAN+rVV10": 0.3, "rev-vdW-DF2": 0.1, "PBEsol": 0.0}, "in_plane_intensity_km_per_mol": {"PBEsol": 11}, "bond_Å": {"r²SCAN+rVV10": 1.088, "rev-vdW-DF2": 1.097, "PBEsol": 1.098}, "force_constant_eV_per_Å2": 30.7}, {"assignment": "C–H stretch of CH₃ on Si", "at": "C125", "modes": 1, "harmonic_per_cm": {"r²SCAN+rVV10": 3121, "rev-vdW-DF2": 3037, "PBEsol": 3052}, "with_anharmonicity_per_cm": 2994, "harmonic_with_D_per_cm": 2296, "normal_intensity_km_per_mol": {"r²SCAN+rVV10": 0.0, "rev-vdW-DF2": 0.0, "PBEsol": 0.0}, "in_plane_intensity_km_per_mol": {"PBEsol": 7.3}, "bond_Å": {"r²SCAN+rVV10": 1.089, "rev-vdW-DF2": 1.098, "PBEsol": 1.099}, "force_constant_eV_per_Å2": 31.2}, {"assignment": "antisymmetric C–H stretch of CH₃ on N", "at": "C139", "modes": 1, "harmonic_per_cm": {"r²SCAN+rVV10": 3092, "rev-vdW-DF2": 3003, "PBEsol": 2988}, "with_anharmonicity_per_cm": 2954, "harmonic_with_D_per_cm": 2291, "normal_intensity_km_per_mol": {"r²SCAN+rVV10": 5.6, "rev-vdW-DF2": 4.4, "PBEsol": 2.0}, "in_plane_intensity_km_per_mol": {"PBEsol": 15}, "bond_Å": {"r²SCAN+rVV10": 1.092, "rev-vdW-DF2": 1.101, "PBEsol": 1.106}, "force_constant_eV_per_Å2": 29.6}, {"assignment": "antisymmetric C–H stretch of CH₃ on Si", "at": "C133", "modes": 1, "harmonic_per_cm": {"r²SCAN+rVV10": 3083, "rev-vdW-DF2": 2998, "PBEsol": 3023}, "with_anharmonicity_per_cm": 2958, "harmonic_with_D_per_cm": 2278, "normal_intensity_km_per_mol": {"r²SCAN+rVV10": 5.0, "rev-vdW-DF2": 4.5, "PBEsol": 3.0}, "in_plane_intensity_km_per_mol": {"PBEsol": 6.1}, "bond_Å": {"r²SCAN+rVV10": 1.095, "rev-vdW-DF2": 1.104, "PBEsol": 1.105}, "force_constant_eV_per_Å2": 29.8}, {"assignment": "C–H stretch of CH₃ on N", "at": "C139", "modes": 1, "harmonic_per_cm": {"r²SCAN+rVV10": 3047, "rev-vdW-DF2": 2955, "PBEsol": 2957}, "with_anharmonicity_per_cm": 2909, "harmonic_with_D_per_cm": 2249, "normal_intensity_km_per_mol": {"r²SCAN+rVV10": 0.5, "rev-vdW-DF2": 0.0, "PBEsol": 0.1}, "in_plane_intensity_km_per_mol": {"PBEsol": 12}, "bond_Å": {"r²SCAN+rVV10": 1.094, "rev-vdW-DF2": 1.103, "PBEsol": 1.106}, "force_constant_eV_per_Å2": 29.2}, {"assignment": "antisymmetric C–H stretch of CH₃ on N", "at": "C137", "modes": 1, "harmonic_per_cm": {"r²SCAN+rVV10": 3031, "rev-vdW-DF2": 2942, "PBEsol": 2950}, "with_anharmonicity_per_cm": 2897, "harmonic_with_D_per_cm": 2243, "normal_intensity_km_per_mol": {"r²SCAN+rVV10": 4.8, "rev-vdW-DF2": 2.8, "PBEsol": 4.4}, "in_plane_intensity_km_per_mol": {"PBEsol": 100}, "bond_Å": {"r²SCAN+rVV10": 1.097, "rev-vdW-DF2": 1.107, "PBEsol": 1.108}, "force_constant_eV_per_Å2": 28.6}, {"assignment": "symmetric C–H stretch of CH₃ on Si", "at": "C133", "modes": 1, "harmonic_per_cm": {"r²SCAN+rVV10": 3018, "rev-vdW-DF2": 2940, "PBEsol": 2954}, "with_anharmonicity_per_cm": 2893, "harmonic_with_D_per_cm": 2173, "normal_intensity_km_per_mol": {"r²SCAN+rVV10": 3.2, "rev-vdW-DF2": 5.3, "PBEsol": 0.7}, "in_plane_intensity_km_per_mol": {"PBEsol": 0.4}, "bond_Å": {"r²SCAN+rVV10": 1.095, "rev-vdW-DF2": 1.103, "PBEsol": 1.104}, "force_constant_eV_per_Å2": 29.9}, {"assignment": "C–H stretch of CH₃ on two Si", "at": "C129", "modes": 1, "harmonic_per_cm": {"r²SCAN+rVV10": 2998, "rev-vdW-DF2": 2923, "PBEsol": 2887}, "with_anharmonicity_per_cm": 2785, "harmonic_with_D_per_cm": 2205, "normal_intensity_km_per_mol": {"r²SCAN+rVV10": 6.9, "rev-vdW-DF2": 6.5, "PBEsol": 11}, "in_plane_intensity_km_per_mol": {"PBEsol": 120}, "bond_Å": {"r²SCAN+rVV10": 1.102, "rev-vdW-DF2": 1.109, "PBEsol": 1.116}, "force_constant_eV_per_Å2": 28.4}, {"assignment": "C–H stretch of CH₃ on Si", "at": "C125", "modes": 1, "harmonic_per_cm": {"r²SCAN+rVV10": 2992, "rev-vdW-DF2": 2910, "PBEsol": 2932}, "with_anharmonicity_per_cm": 2865, "harmonic_with_D_per_cm": 2161, "normal_intensity_km_per_mol": {"r²SCAN+rVV10": 6.9, "rev-vdW-DF2": 6.7, "PBEsol": 4.8}, "in_plane_intensity_km_per_mol": {"PBEsol": 9.9}, "bond_Å": {"r²SCAN+rVV10": 1.099, "rev-vdW-DF2": 1.108, "PBEsol": 1.108}, "force_constant_eV_per_Å2": 28.9}, {"assignment": "symmetric C–H stretch of CH₃ on N", "at": "C137", "modes": 1, "harmonic_per_cm": {"r²SCAN+rVV10": 2976, "rev-vdW-DF2": 2894, "PBEsol": 2893}, "with_anharmonicity_per_cm": 2841, "harmonic_with_D_per_cm": 2141, "normal_intensity_km_per_mol": {"r²SCAN+rVV10": 44, "rev-vdW-DF2": 41, "PBEsol": 53}, "in_plane_intensity_km_per_mol": {"PBEsol": 5.1}, "bond_Å": {"r²SCAN+rVV10": 1.098, "rev-vdW-DF2": 1.107, "PBEsol": 1.109}, "force_constant_eV_per_Å2": 28.4}, {"assignment": "C–H stretch of CH₃ on N", "at": "C139", "modes": 1, "harmonic_per_cm": {"r²SCAN+rVV10": 2952, "rev-vdW-DF2": 2868, "PBEsol": 2865}, "with_anharmonicity_per_cm": 2815, "harmonic_with_D_per_cm": 2127, "normal_intensity_km_per_mol": {"r²SCAN+rVV10": 18, "rev-vdW-DF2": 19, "PBEsol": 7.7}, "in_plane_intensity_km_per_mol": {"PBEsol": 160}, "bond_Å": {"r²SCAN+rVV10": 1.1, "rev-vdW-DF2": 1.109, "PBEsol": 1.112}, "force_constant_eV_per_Å2": 27.2}, {"assignment": "C–H stretch of CH₃ on two Si", "at": "C129", "modes": 1, "harmonic_per_cm": {"r²SCAN+rVV10": 2576, "rev-vdW-DF2": 2474, "PBEsol": 2115}, "with_anharmonicity_per_cm": 2362, "harmonic_with_D_per_cm": 1870, "normal_intensity_km_per_mol": {"r²SCAN+rVV10": 24, "rev-vdW-DF2": 26, "PBEsol": 75}, "in_plane_intensity_km_per_mol": {"PBEsol": 1500}, "bond_Å": {"r²SCAN+rVV10": 1.128, "rev-vdW-DF2": 1.139, "PBEsol": 1.171}, "force_constant_eV_per_Å2": 23.1}, {"assignment": "antisymmetric deformation of CH₃ on N", "at": "C137 C139", "share_percent": 77, "modes": 4, "harmonic_per_cm": {"r²SCAN+rVV10": 1491, "rev-vdW-DF2": 1445, "PBEsol": 1422}, "range_per_cm": [1456, 1512], "by_field_per_cm": {"normal": 1498, "in_plane": 1490}, "harmonic_with_D_per_cm": 1073, "normal_intensity_km_per_mol": {"r²SCAN+rVV10": 17, "rev-vdW-DF2": 16, "PBEsol": 22}, "in_plane_intensity_km_per_mol": {"PBEsol": 87}}, {"assignment": "umbrella of CH₃ on N", "at": "C137 C139", "share_percent": 56, "mixed_with": "antisymmetric deformation of CH₃ on N (32%)", "modes": 1, "harmonic_per_cm": {"r²SCAN+rVV10": 1470, "rev-vdW-DF2": 1428, "PBEsol": 1400}, "normal_intensity_km_per_mol": {"r²SCAN+rVV10": 3.5, "rev-vdW-DF2": 2.5, "PBEsol": 1.1}, "in_plane_intensity_km_per_mol": {"PBEsol": 1.1}}, {"assignment": "antisymmetric deformation of CH₃ on two Si", "at": "C129", "share_percent": 63, "mixed_with": "antisymmetric deformation of CH₃ on N (26%)", "modes": 1, "harmonic_per_cm": {"r²SCAN+rVV10": 1461, "rev-vdW-DF2": 1419, "PBEsol": 1391}, "harmonic_with_D_per_cm": 1062, "normal_intensity_km_per_mol": {"r²SCAN+rVV10": 0.0, "rev-vdW-DF2": 0.1, "PBEsol": 1.5}, "in_plane_intensity_km_per_mol": {"PBEsol": 19}}, {"assignment": "antisymmetric deformation of CH₃ on Si", "at": "C125 C133", "share_percent": 73, "mixed_with": "umbrella of CH₃ on N (22%)", "modes": 5, "harmonic_per_cm": {"r²SCAN+rVV10": 1413, "rev-vdW-DF2": 1372, "PBEsol": 1336}, "range_per_cm": [1407, 1447], "by_field_per_cm": {"normal": 1427, "in_plane": 1410}, "harmonic_with_D_per_cm": 1019, "normal_intensity_km_per_mol": {"r²SCAN+rVV10": 6.5, "rev-vdW-DF2": 6.2, "PBEsol": 9.5}, "in_plane_intensity_km_per_mol": {"PBEsol": 43}}, {"assignment": "antisymmetric deformation of CH₃ on two Si", "at": "C129", "modes": 1, "harmonic_per_cm": {"r²SCAN+rVV10": 1336, "rev-vdW-DF2": 1287}, "harmonic_with_D_per_cm": 975, "normal_intensity_km_per_mol": {"r²SCAN+rVV10": 1.7, "rev-vdW-DF2": 2.2}}, {"assignment": "rock of CH₃ on N", "at": "C137 C139", "share_percent": 47, "mixed_with": "antisymmetric deformation of CH₃ on N (19%)", "modes": 1, "harmonic_per_cm": {"r²SCAN+rVV10": 1313, "rev-vdW-DF2": 1273, "PBEsol": 1271}, "normal_intensity_km_per_mol": {"r²SCAN+rVV10": 20, "rev-vdW-DF2": 18, "PBEsol": 19}, "in_plane_intensity_km_per_mol": {"PBEsol": 26}}, {"assignment": "umbrella of CH₃ on Si", "at": "C125 C133", "modes": 2, "harmonic_per_cm": {"r²SCAN+rVV10": 1277, "rev-vdW-DF2": 1244, "PBEsol": 1215}, "range_per_cm": [1271, 1286], "by_field_per_cm": {"normal": 1286, "in_plane": 1273}, "harmonic_with_D_per_cm": 1004, "normal_intensity_km_per_mol": {"r²SCAN+rVV10": 13, "rev-vdW-DF2": 11, "PBEsol": 16}, "in_plane_intensity_km_per_mol": {"PBEsol": 25}}, {"assignment": "antisymmetric N–C stretch of CH₃ on N", "at": "C137 C139", "share_percent": 56, "mixed_with": "rock of CH₃ on N (26%)", "modes": 1, "harmonic_per_cm": {"r²SCAN+rVV10": 1191, "rev-vdW-DF2": 1163, "PBEsol": 1184}, "harmonic_with_D_per_cm": 1171, "normal_intensity_km_per_mol": {"r²SCAN+rVV10": 0.1, "rev-vdW-DF2": 0.0, "PBEsol": 0.1}, "in_plane_intensity_km_per_mol": {"PBEsol": 110}, "bond_Å": {"r²SCAN+rVV10": 1.453, "rev-vdW-DF2": 1.458, "PBEsol": 1.447}, "force_constant_eV_per_Å2": 20.3}, {"assignment": "rock of CH₃ on N", "at": "C137 C139", "modes": 2, "harmonic_per_cm": {"r²SCAN+rVV10": 1146, "rev-vdW-DF2": 1106, "PBEsol": 1096}, "range_per_cm": [1119, 1152], "harmonic_with_D_per_cm": 904, "normal_intensity_km_per_mol": {"r²SCAN+rVV10": 0.2, "rev-vdW-DF2": 0.2, "PBEsol": 0.1}, "in_plane_intensity_km_per_mol": {"PBEsol": 7.9}}, {"assignment": "rock of CH₃ on two Si", "at": "C129", "share_percent": 71, "mixed_with": "umbrella of CH₃ on two Si (17%)", "modes": 1, "harmonic_per_cm": {"r²SCAN+rVV10": 1142, "rev-vdW-DF2": 1119}, "harmonic_with_D_per_cm": 841, "normal_intensity_km_per_mol": {"r²SCAN+rVV10": 0.4, "rev-vdW-DF2": 0.1}}, {"assignment": "rock of CH₃ on N", "at": "C137 C139", "share_percent": 67, "mixed_with": "antisymmetric N–C stretch of CH₃ on N (26%)", "modes": 1, "harmonic_per_cm": {"r²SCAN+rVV10": 1084, "rev-vdW-DF2": 1051, "PBEsol": 1042}, "harmonic_with_D_per_cm": 837, "normal_intensity_km_per_mol": {"r²SCAN+rVV10": 0.0, "rev-vdW-DF2": 0.1, "PBEsol": 0.6}, "in_plane_intensity_km_per_mol": {"PBEsol": 2.9}}, {"assignment": "symmetric N–C stretch of CH₃ on N", "at": "C137 C139", "share_percent": 47, "mixed_with": "rock of CH₃ on N (29%); Si–N stretch of N on two C and Si (18%)", "modes": 1, "harmonic_per_cm": {"r²SCAN+rVV10": 1020, "rev-vdW-DF2": 988, "PBEsol": 996}, "normal_intensity_km_per_mol": {"r²SCAN+rVV10": 37, "rev-vdW-DF2": 33, "PBEsol": 24}, "in_plane_intensity_km_per_mol": {"PBEsol": 56}, "bond_Å": {"r²SCAN+rVV10": 1.453, "rev-vdW-DF2": 1.457, "PBEsol": 1.447}, "force_constant_eV_per_Å2": 20.3}, {"assignment": "umbrella of CH₃ on two Si", "at": "C129", "share_percent": 56, "mixed_with": "rock of CH₃ on two Si (28%)", "modes": 1, "harmonic_per_cm": {"r²SCAN+rVV10": 982, "rev-vdW-DF2": 956}, "harmonic_with_D_per_cm": 786, "normal_intensity_km_per_mol": {"r²SCAN+rVV10": 21, "rev-vdW-DF2": 17}}, {"assignment": "antisymmetric Si–N stretch of N on three Si", "at": "N101", "share_percent": 57, "mixed_with": "skeletal bend at Si on three C and N (21%)", "modes": 1, "harmonic_per_cm": {"r²SCAN+rVV10": 928, "rev-vdW-DF2": 900, "PBEsol": 902}, "harmonic_with_D_per_cm": 927, "normal_intensity_km_per_mol": {"r²SCAN+rVV10": 14, "rev-vdW-DF2": 12, "PBEsol": 5.4}, "in_plane_intensity_km_per_mol": {"PBEsol": 810}, "bond_Å": {"r²SCAN+rVV10": 1.749, "rev-vdW-DF2": 1.758, "PBEsol": 1.754}, "force_constant_eV_per_Å2": 14.8}, {"assignment": "rock of CH₃ on Si", "at": "C125 C133", "share_percent": 75, "modes": 1, "harmonic_per_cm": {"r²SCAN+rVV10": 880, "rev-vdW-DF2": 859}, "normal_intensity_km_per_mol": {"r²SCAN+rVV10": 30, "rev-vdW-DF2": 18}}, {"assignment": "antisymmetric Si–N stretch of N on three Si", "at": "N101", "share_percent": 44, "mixed_with": "skeletal bend at Si on four N (35%)", "modes": 1, "harmonic_per_cm": {"r²SCAN+rVV10": 866, "rev-vdW-DF2": 840}, "harmonic_with_D_per_cm": 861, "normal_intensity_km_per_mol": {"r²SCAN+rVV10": 76, "rev-vdW-DF2": 66}, "bond_Å": {"r²SCAN+rVV10": 1.771, "rev-vdW-DF2": 1.783, "PBEsol": 1.775}, "force_constant_eV_per_Å2": 13.2}, {"assignment": "rock of CH₃ on Si", "at": "C125 C133", "share_percent": 48, "modes": 3, "harmonic_per_cm": {"r²SCAN+rVV10": 826, "rev-vdW-DF2": 806, "PBEsol": 781}, "range_per_cm": [791, 833], "normal_intensity_km_per_mol": {"r²SCAN+rVV10": 24, "rev-vdW-DF2": 35, "PBEsol": 6.9}, "in_plane_intensity_km_per_mol": {"PBEsol": 350}}, {"assignment": "rock of CH₃ on Si", "at": "C125 C133", "share_percent": 76, "modes": 1, "harmonic_per_cm": {"r²SCAN+rVV10": 745, "rev-vdW-DF2": 729, "PBEsol": 719}, "normal_intensity_km_per_mol": {"r²SCAN+rVV10": 0.7, "rev-vdW-DF2": 0.7, "PBEsol": 1.2}, "in_plane_intensity_km_per_mol": {"PBEsol": 32}}, {"assignment": "Si–N stretch of N on two C and Si", "at": "N138", "share_percent": 42, "mixed_with": "symmetric N–C stretch of CH₃ on N (30%)", "modes": 1, "harmonic_per_cm": {"r²SCAN+rVV10": 718, "rev-vdW-DF2": 697, "PBEsol": 703}, "harmonic_with_D_per_cm": 671, "normal_intensity_km_per_mol": {"r²SCAN+rVV10": 3.2, "rev-vdW-DF2": 3.2, "PBEsol": 3.1}, "in_plane_intensity_km_per_mol": {"PBEsol": 72}, "bond_Å": {"r²SCAN+rVV10": 1.7, "rev-vdW-DF2": 1.713, "PBEsol": 1.71}, "force_constant_eV_per_Å2": 22.7}, {"assignment": "symmetric Si–C stretch of CH₃ on Si", "at": "C125 C133", "share_percent": 58, "modes": 1, "harmonic_per_cm": {"r²SCAN+rVV10": 690, "rev-vdW-DF2": 670, "PBEsol": 668}, "normal_intensity_km_per_mol": {"r²SCAN+rVV10": 1.1, "rev-vdW-DF2": 1.1, "PBEsol": 0.1}, "in_plane_intensity_km_per_mol": {"PBEsol": 90}, "bond_Å": {"r²SCAN+rVV10": 1.866, "rev-vdW-DF2": 1.878, "PBEsol": 1.867}, "force_constant_eV_per_Å2": 14.4}, {"assignment": "Si–C stretch of CH₃ on two Si", "at": "C129", "share_percent": 65, "coupling_percent": 7, "modes": 1, "harmonic_per_cm": {"r²SCAN+rVV10": 628, "rev-vdW-DF2": 610}, "normal_intensity_km_per_mol": {"r²SCAN+rVV10": 0.1, "rev-vdW-DF2": 0.0}, "bond_Å": {"r²SCAN+rVV10": 1.917, "rev-vdW-DF2": 1.925, "PBEsol": 1.94}, "force_constant_eV_per_Å2": 9.7}, {"assignment": "torsion of CH₃ on N", "at": "C139", "share_percent": 40, "mixed_with": "skeletal bend at Si on three C and N (23%)", "coupling_percent": 6, "modes": 1, "harmonic_per_cm": {"r²SCAN+rVV10": 363, "rev-vdW-DF2": 346, "PBEsol": 351}, "normal_intensity_km_per_mol": {"r²SCAN+rVV10": 1.6, "rev-vdW-DF2": 1.8, "PBEsol": 0.0}, "in_plane_intensity_km_per_mol": {"PBEsol": 12}}], "strongest_left_out_for_their_coupling": ["torsion of CH₃ on N", "antisymmetric Si–C stretch of CH₃ on Si", "torsion of CH₃ on two Si", "skeletal bend at Si on three C and N", "skeletal bend at Si on four N"], "agreement": "rev-vdW-DF2's wavenumbers lie a mean 2.9% below r²SCAN+rVV10's, and it agrees on the order of 140 of 140 pairs of bands 20 to 200 cm⁻¹ apart. PBEsol's wavenumbers lie a mean 3.7% below r²SCAN+rVV10's, and it agrees on the order of 101 of 102 pairs of bands 20 to 200 cm⁻¹ apart.", "positions_Å": "Si65 5.05 9.16 10.37; Si89 3.98 11.58 11.90; Si93 7.88 9.08 11.70; N101 4.53 9.93 11.86; Si124 4.65 9.07 13.42; C125 4.08 7.34 13.76; H126 3.01 7.27 13.93; H127 4.37 6.59 13.02; H128 4.60 7.11 14.70; C129 6.56 8.88 13.42; H130 6.48 8.02 12.69; H131 7.11 8.52 14.28; H132 6.86 9.91 13.18; C133 3.83 9.94 14.86; H134 4.30 10.83 15.27; H135 3.74 9.19 15.66; H136 2.81 10.21 14.57; C137 3.78 13.24 14.17; N138 4.54 12.32 13.33; C139 5.90 12.19 13.81; H140 4.00 13.01 15.22; H141 2.71 13.13 14.02; H142 4.05 14.28 13.97; H143 5.94 11.60 14.73; H144 6.32 13.18 14.02; H145 6.55 11.74 13.05"}, "difference_spectrum": {"about": "r²SCAN+rVV10's harmonic spectrum of the moving groups alone, after the step less before, for a field along the normal, with Gaussian lines 20 cm⁻¹ wide at half height. These are its largest peaks above 1050 cm⁻¹ that come from the bands given, each as the km/mol of one line of the same height. A band that only shifts makes a loss beside a gain, though one of the two can be too low or too weak to be listed. Gases aren't included. Nor are any groups that were held, whose intensities can change by as much or more, as an adsorbate screens or turns them.", "peaks": [{"per_cm": 3187, "gain": 2.2, "mostly": "antisymmetric C–H stretch of CH₃ on Si"}, {"per_cm": 3088, "gain": 9.4, "mostly": "antisymmetric C–H stretch of CH₃ on N"}, {"per_cm": 3028, "gain": 6.0, "mostly": "antisymmetric C–H stretch of CH₃ on N"}, {"per_cm": 2976, "gain": 46, "mostly": "symmetric C–H stretch of CH₃ on N"}, {"per_cm": 2576, "gain": 24, "mostly": "C–H stretch of CH₃ on two Si"}, {"per_cm": 1511, "gain": 12, "mostly": "antisymmetric deformation of CH₃ on N"}, {"per_cm": 1463, "gain": 5.0, "mostly": "antisymmetric deformation of CH₃ on N"}, {"per_cm": 1423, "gain": 3.7, "mostly": "antisymmetric deformation of CH₃ on Si"}, {"per_cm": 1313, "gain": 20, "mostly": "rock of CH₃ on N"}, {"per_cm": 1286, "gain": 14, "mostly": "umbrella of CH₃ on Si"}]}, "notes": ["No bands were calculated before the step, where the reacting site has only bare atoms."], "run_times": ["r²SCAN+rVV10 relaxation in VASP, after a rough warm-up in PBEsol (145 atoms): 1,066 s on 32 vCPUs (AMD EPYC).", "r²SCAN+rVV10 force constants and dipole derivatives by finite differences in VASP, after a rough warm-up in PBEsol, 8 runs (145 atoms): 1,601 to 9,953 s each on 32 vCPUs (AMD EPYC).", "rev-vdW-DF2 relaxation in VASP, after a rough warm-up in PBEsol (145 atoms): 939 s on 16 vCPUs (AMD EPYC).", "rev-vdW-DF2 force constants and dipole derivatives by finite differences in VASP, after a rough warm-up in PBEsol, 4 runs (145 atoms): 4,894 to 5,945 s each on 16 vCPUs (AMD EPYC).", "PBEsol relaxation in VASP, after a rough warm-up in PBEsol (145 atoms): 1,191 s on 16 vCPUs (AMD EPYC).", "PBEsol force constants and dipole derivatives by finite differences in VASP, after a rough warm-up in PBEsol, 4 runs (145 atoms): 2,178 to 5,321 s each on 16 vCPUs (AMD EPYC, Intel Xeon).", "PBEsol Born charges by perturbation theory in VASP, after a rough warm-up in PBEsol (145 atoms): 3,128 s on 16 vCPUs (AMD EPYC)."]}